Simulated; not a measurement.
{"formula": "IrPd4Zn5", "space_group": "P4/mmm", "property": "electric field gradients and quadrupole couplings", "method": {"name": "r²SCAN", "program": "our DFT code", "known_error": "These runs use's own PAW data, which differ from the ground state's."}, "notes": ["The gradients are for atoms at rest. Vzz is the tensor's principal value of largest size. A coupling is the size of eQVzz/h, for the isotope's tabulated quadrupole moment Q (Stone, IAEA, INDC(NDS)-0833, 2021). A site's number counts its element's sites in the structure's order.", "Spin–orbit coupling is left out, which can move the gradients at and beside Ir. In our tests it moved some heavy elements' by next to nothing, and Bi's in Bi₂Se₃ by over half."], "caution": "Some of these results are doubtful; see the notes after them.", "structure": {"cell": {"a": 3.056, "c": 14.793}, "sites": [["Ir", "1a", 0, 0, 0], ["Pd", "2g", 0, 0, 0.2007], ["Pd", "2g", 0, 0, 0.4001], ["Zn", "1d", 0.5, 0.5, 0.5], ["Zn", "2h", 0.5, 0.5, 0.097], ["Zn", "2h", 0.5, 0.5, 0.2992]], "relaxed_in": "r²SCAN", "starting_structure": "a calculated one from the Alexandria database"}, "values": {"sites": {"Ir": {"Vzz_1e21_V_per_m2": 4.18, "asymmetry": 0.0, "Vzz_axis": "along c", "isotope": "191Ir", "quadrupole_coupling_size_MHz": 82.4, "highest_NQR_line_MHz": 41.2}, "Pd1": {"Vzz_1e21_V_per_m2": -2.39, "asymmetry": 0.0, "isotope": "105Pd", "quadrupole_coupling_size_MHz": 38.1, "highest_NQR_line_MHz": 11.4}, "Pd2": {"Vzz_1e21_V_per_m2": -1.34, "asymmetry": 0.0, "isotope": "105Pd", "quadrupole_coupling_size_MHz": 21.4, "highest_NQR_line_MHz": 6.42}, "Zn1": {"Vzz_1e21_V_per_m2": 0.79, "asymmetry": 0.0, "isotope": "67Zn", "quadrupole_coupling_size_MHz": 2.34, "highest_NQR_line_MHz": 0.703}, "Zn2": {"Vzz_1e21_V_per_m2": 1.07, "asymmetry": 0.0, "isotope": "67Zn", "quadrupole_coupling_size_MHz": 3.15, "highest_NQR_line_MHz": 0.944}, "Zn3": {"Vzz_1e21_V_per_m2": 0.65, "asymmetry": 0.0, "isotope": "67Zn", "quadrupole_coupling_size_MHz": 1.93, "highest_NQR_line_MHz": 0.58}}}, "ground_state": {"method": "r²SCAN", "program": "our DFT code", "energy_above_hull_meV_per_atom": 11, "magnetic_order": "none"}, "notes_on_the_results": {"notes": ["By Löwdin's projections in our DFT code, Ir's d orbitals hold 8.53 electrons, and dxy + dx²−y² − (dxz + dyz)/2 − dz² is −0.07, with z along the axis of Vzz. These counts move charge from anions to cations, so they compare only between sites with like neighbours, and to about 0.03 electron. A positive imbalance makes Vzz more positive, but uneven p orbitals, which aren't counted, often outweigh it.", "The gradient at Pd1 and Pd2 is what is left of large parts that cancel. In our repeats of gradients over 0.3 × 10²¹ V/m² that passed our other checks, our DFT code's and VASP's sizes differed by over a quarter at 3 of 36 sites of Pd.", "The gradient at Ir is less sure than the known error says.", "At Pd1, Pd2, Zn1, Zn2 and Zn3, a coarser mesh of k-points may change the gradient by up to a quarter, or by 0.04 × 10²¹ V/m² where it is small."]}, "run_times": {"this_property": ["Our DFT code, r²SCAN single point with electric field gradients (10 atoms, 2,888 k-points): 2.0 min on 4 vCPUs (Intel Xeon).", "Our DFT code, r²SCAN single point with electric field gradients on a coarser k-mesh as a check (10 atoms, 1,350 k-points): 27 s on 4 vCPUs (Intel Xeon).", "Our DFT code, r²SCAN single point (10 atoms, 676 k-points): 39 s on 4 vCPUs (AMD EPYC).", "Together these used 12 vCPU-minutes."]}}